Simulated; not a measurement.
{"formula": "AgSnO(PO4)", "space_group": "C2/c", "property": "Bader charges", "method": {"name": "r²SCAN, with Bader's analysis of the density", "program": "our DFT code", "known_error": "In our tests on over 100 crystals, our DFT code's and VASP's mean charges of an element differed by 0.01 e in the median, and by about 0.3 e at most, in perchlorates, where our DFT code's match a calculation with all the electrons."}, "notes": ["Sites are numbered by element in the order of the structure's list, and are given only where an element's atoms differ by 0.05 e or more.", "A Bader charge is not an oxidation state: in a salt it's usually smaller, and in an alloy it also counts how the atoms share the space.", "Our own script averages the atoms' charges, and gives any maximum of the density on a bond between two like atoms of a non-metal or metalloid to those atoms.", "The values leave out spin–orbit coupling.", "The remaining notes are on the crystal's structure and ground state.", "r²SCAN puts Cu's and Ag's filled d levels too high, so such a compound's gap is typically 0.8 to 1.5 eV too narrow, and can close."], "structure": {"cell": {"a": 6.944, "b": 8.795, "c": 7.253, "beta": 116.1}, "sites": [["Ag", "4e", 0, 0.3363, 0.25], ["Sn", "4a", 0, 0, 0], ["P", "4e", 0, 0.6818, 0.25], ["O", "4e", 0, 0.0827, 0.25], ["O", "8f", 0.0905, 0.2173, 0.6317], ["O", "8f", 0.1779, 0.4233, 0.9006]], "relaxed_in": "r²SCAN", "starting_structure": "a calculated one from the Alexandria database"}, "values": {"mean_charges_e": {"Ag": 0.73, "Sn": 2.69, "P": 3.88, "O": -1.46}, "charges_of_unlike_sites_e": {"O1": -1.25, "O2": -1.51, "O3": -1.51}, "mean_basin_volumes_Å3": {"Ag": 18.4, "Sn": 9.8, "P": 2.8, "O": 13.7}}, "ground_state": {"method": "r²SCAN", "program": "our DFT code", "energy_above_hull_meV_per_atom": 30, "magnetic_order": "none"}, "run_times": {"this_property": ["Our DFT code, r²SCAN single point with Bader charges (16 atoms, 180 k-points): 34 s on 4 vCPUs (AMD EPYC)."]}}